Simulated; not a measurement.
{"series": "Guests put into the same voids of amorphous Ti₄₇N₃₃O₂₀, in which only the guest changes", "guest": "Nb", "host": "amorphous Ti₄₇N₃₃O₂₀", "what": "One extra Nb atom, put in turn into each cell's roomiest void and the roomiest that lies 4.5 Å or more from that, and the lowest way that was found out of the place in which it comes to rest. That can be the site of a host atom, which it has pushed away. These are single hops, often uphill or with neighbours moving too, and not a path across the film.", "method": "Plane-wave PAW DFT in our DFT code, in neutral cells at the host's own lattice, with a Gaussian smearing of 0.1 eV and no vibrational terms. r²SCAN relaxed the atoms to about 0.025 eV/Å, and ran climbing-image elastic bands to 0.06, at the one k-point (¼, ¼, ¼) and without the program's default test that a top has only one unstable direction. Its energies are single points with a search for lower electronic states, on a shifted 2×2×2 mesh, with a smooth cutoff centred on 540 eV, and are extrapolated to no smearing. PBEsol and RPBE have the same structures, scaled to the host's volume in that functional, with no relaxation or search of their own, so a very low barrier can come out negative. They start from r²SCAN's state, or for a foreign guest from V to Ni afresh, with a moment on it.", "search": "The learned potential PET-MAD-S 1.6 let the guest fall, up to six times, to any lower state that it found within 2 Å or behind a barrier under 0.3 eV. It then pulled it in up to 16 directions until it rested in a well 2 Å or more away, and relaxed up to six of those paths. r²SCAN ran up to four of the lowest. From r²SCAN's start, another learned potential then made bands to up to 32 points around the guest, and r²SCAN ran up to three of the lowest. Where r²SCAN met a lower start, both searches proposed again from there, for up to six rounds in all. r²SCAN's lowest band from the last start that moves the guest 1.8 Å or more is given, with any that ends in a well preferred. In 2 of the voids a like guest's result pointed to a much lower path or site, so its path, or its whole structure with this guest in its place, was tried too, with more rounds from any lower start. ", "definitions": "The solution energy is the cell's with the guest, less the host's and that of an atom of the guest's element. Where the host relaxed to a lower state once the guest was taken out, that state is the reference (host_settled_by_eV). The barrier is the path's top over its start, and the top over the element is the sum of those two. Any settling of the glass along the path counts in its top and end. An element's reference is its crystal, relaxed in each functional: body-centred cubic Nb. A rate is (kT/h) exp(−barrier/kT), with that prefactor assumed, for a guest that is already at the start. It ignores the hop back, and so is no rate of diffusion. Neighbours lie within 0.45 Å of the sum of the two covalent radii. Charges and volumes are Bader's, and are null where the program warned of unstable basins at or beside the guest, and for Be, whose charges proved erratic. Moments are Hirshfeld's, and in a host that is otherwise no magnet a small one on the cell alone may be an artefact. atoms_near lists those within 3.6 Å of the guest, by their x, y and z from it in Å. band is at the one k-point, and gives each image's distance of the guest from its start in Å, and its energy in eV. Of the other bands, an unfinished one was usually stopped as too high, so its top is no saddle, and one to no well ends under 0.05 eV below its top. band's_warnings are the program's own codes. estimated_change_at_a_relaxed_volume_eV comes from the pressures and the bulk modulus, and isn't included in any value.", "lab_check": "This missed its check. It rests on three loose measurements of Cu's activation energy, with a mark of 25% on average. The last probably includes the energy of solution, and our mean top over the element is 58% under it. We found no value that we could use for amorphous Ta–N, Ta–Si–N, Ti–Si–N, W–N or a carbide. In 32 scored cases in metallic glasses the same barrier was on average 53% off, and too low in all. So these single hops' barriers and rates shouldn't be taken for those of long-range diffusion. No solution energy was checked.", "known_errors": "Sites differ, so in nitrides and carbides a case's mean solution energy has a standard error of about 0.24 eV (34% of its typical size), and its mean barrier one of 0.23 eV (18%). In other hosts those are 0.16 eV (26%) and 0.18 eV (16%). A missed path leaves a barrier too high, and a missed site leaves a solution energy too high and usually its barrier too low. A settling of the glass that no run exposed counts as binding, and leaves a solution energy too low. The later rounds of the search lowered the first round's top by over 0.1 eV in 161 of 791 voids. In 5% of hops the motion across the top is chiefly the host's, so the barrier of the guest's own step may differ. In 15 cases, a search twice as hard from another seed moved 90 solution energies by a mean of 0.24 eV (31% of their mean size): 22 down and 14 up by over 0.1 eV, and at worst by 2.0. It moved 88 barriers by a mean of 0.29 eV (22% of their mean size): 22 down and 24 up by over 0.1 eV, and at worst by 2.5. It moved those 15 cases' mean barriers by a mean of 0.16 eV (12% of their mean size). Going from the one k-point to the mesh moved 1309 barriers of voids and vacancies by a mean of 0.05 eV (5% of their mean size), and a 3×3×3 mesh then moved 16 voids' barriers by a mean of 0.02 eV (1% of their mean size). VASP's r²SCAN, on the same structures, differed from 23 barriers by a mean of 0.005 eV (0.5% of their mean size). The test of a top's order left 13 voids' barriers unchanged, 12 of them in metallic glasses. Three more, in trial cells of nitrides, gave no comparison, as the repeat found a lower start. No larger cell was tried.", "the_host": {"cells": "3 periodic cells with no surface, chosen from four or five for a low energy and no strong Bragg peak, though so small a cell can be partly ordered or demixed. Learned potentials quenched them from the melt (NEP89, under 1 GPa, at about 400 K/ps; PET-MAD-S 1.6 at about 700 K/ps), with springs to keep hot anions from pairing. The learned PET-MAD-S 1.6 annealed each briefly and kept whichever of 400 or more local disturbances, swaps of unlike atoms among them, lowered it, and r²SCAN relaxed it to about zero stress. Such a glass can still settle further, and a deposited film can be more porous, less pure or crystalline.", "atoms_in_a_cell": {"N": 40, "O": 24, "Ti": 56}, "in_r²SCAN_without_spin": {"density_g_cm3": 4.66, "one_cell's_rough_bulk_modulus_GPa": 180, "states_at_the_Fermi_level_per_eV_and_atom": 0.39, "mean_Bader_charges_e": {"N": -1.72, "O": -1.32, "Ti": 1.79}}}, "over_the_voids": {"solution_energy_eV": {"count": 6, "mean": {"RPBE": 0.57}, "r²SCAN's_range": [1.58], "r²SCAN's_standard_error": 0.44, "methods'_agreement_beyond_0.05_eV": {"on_each_member's_sign": {"agree": 5, "disagree": 1}, "on_each_pair's_order": {"agree": 14, "disagree": 1}}}, "barrier_eV": {"count": 6, "mean": {"r²SCAN": 1.41, "PBEsol": 1.44, "RPBE": 1.37}, "r²SCAN's_range": [0.56, 2.21], "r²SCAN's_standard_error": 0.3, "methods'_agreement_beyond_0.05_eV": {"on_each_member's_sign": {"agree": 6, "disagree": 0}, "on_each_pair's_order": {"agree": 14, "disagree": 0, "too_close_to_tell": 1}}}, "top_over_the_element_eV": {"count": 6, "mean": {"r²SCAN": 1.69, "PBEsol": 1.16, "RPBE": 1.94}, "r²SCAN's_range": [3.47], "r²SCAN's_standard_error": 0.41, "methods'_agreement_beyond_0.05_eV": {"on_each_member's_sign": {"agree": 6, "disagree": 0}, "on_each_pair's_order": {"agree": 12, "disagree": 3}}}}, "voids": [{"cell": 1, "solution_energy_eV": {"PBEsol": -1.44, "RPBE": -0.5}, "barrier_eV": {"r²SCAN": 2.1, "PBEsol": 2.18, "RPBE": 1.94}, "top_over_the_element_eV": {"r²SCAN": 1.24, "PBEsol": 0.74, "RPBE": 1.44}, "end_over_start_eV": {"r²SCAN": 1.84, "PBEsol": 1.87, "RPBE": 1.76}, "log10_of_the_hop's_rate_per_s": {"100 °C": {"r²SCAN": -15.4, "PBEsol": -16.5, "RPBE": -13.3, "spread": 3.2}, "400 °C": {"r²SCAN": -2.6, "PBEsol": -3.1, "RPBE": -1.4, "spread": 1.7}}, "host_settled_by_eV": {"r²SCAN": 0.27}, "in_r²SCAN": {"start's_distance_from_the_void_Å": 0.6, "at_the_start": {"neighbours": {"N": {"count": 4, "shortest_Å": 2.11, "mean_Å": 2.18}, "O": {"count": 1, "shortest_Å": 2.18, "mean_Å": 2.18}, "Ti": {"count": 10, "shortest_Å": 2.74, "mean_Å": 3.03}}, "charge_e": 1.29, "volume_Å³": 14.5, "moment_μB": 0.0, "cell's_moment_μB": 0.0, "atoms_near": "N -1.28 1.27 1.11; N -0.98 -1.63 -1.04; N 0.24 -1.02 1.92; O -0.71 1.45 -1.47; N 1.37 -0.36 -1.79; Ti 1.49 1.62 -1.63; Ti 1.03 -2.27 -1.31; Ti -0.70 -2.62 0.84; Ti -1.59 -0.11 -2.36; Ti -0.64 0.55 2.78; Ti -0.56 2.98 0.14; Ti 3.04 -0.49 -0.59; Ti 2.02 -1.86 1.66; Ti 2.58 1.31 1.41; O 1.08 1.53 2.62; N 1.26 -3.27 0.50; Ti -3.00 -1.82 -0.51"}, "host_atoms_displaced_over_1_Å_at_the_start": {"N": 1, "Ti": 1}, "rise_in_the_cell's_pressure_on_insertion_GPa": -0.22, "estimated_change_at_a_relaxed_volume_eV": {"solution_energy": -0.01, "barrier": 0.03}, "at_the_top": {"neighbours": {"N": {"count": 4, "shortest_Å": 2.05, "mean_Å": 2.17}, "O": {"count": 1, "shortest_Å": 2.07, "mean_Å": 2.07}, "Ti": {"count": 9, "shortest_Å": 2.54, "mean_Å": 3.07}}, "charge_e": 1.74, "volume_Å³": 12.6, "moment_μB": 0.3, "cell's_moment_μB": 1.0, "moment's_size_in_each_method_μB": {"r²SCAN": 0.3, "PBEsol": 0.0, "RPBE": 0.0}, "atoms_near": "N -0.39 1.74 1.02; O 0.66 1.40 -1.36; N 1.15 -0.82 1.64; N 0.15 -1.54 -1.54; N -1.38 -1.66 0.72; Ti 0.47 -2.47 0.30; Ti 0.56 0.94 2.51; Ti -1.90 -1.60 -1.16; Ti -0.22 0.10 -2.74; N -2.07 0.35 -1.88; Ti -2.18 2.23 0.25; O -2.97 0.50 0.97; Ti 0.47 3.16 -0.26; Ti 2.13 -1.96 -1.85; Ti -2.31 -0.97 2.37; N -0.87 -0.17 3.42; O 2.27 1.82 2.00"}, "moving_most_across_the_top": "the guest", "at_the_end": {"neighbours": {"N": {"count": 5, "shortest_Å": 2.13, "mean_Å": 2.26}, "O": {"count": 2, "shortest_Å": 2.2, "mean_Å": 2.33}, "Ti": {"count": 8, "shortest_Å": 2.6, "mean_Å": 2.92}}, "charge_e": 1.71, "volume_Å³": 11.7, "moment_μB": 0.0, "cell's_moment_μB": 0.2}, "jump_Å": 1.82, "neighbours_left_behind": 6, "other_atoms_that_moved_over_1_Å": ["Ti 1.1"], "band": [[0.0, 0.0], [0.0, 0.18], [0.1, 0.59], [0.1, 0.8], [0.3, 1.23], [0.6, 1.86], [1.0, 2.01], [1.3, 2.13], [1.6, 1.88], [1.8, 1.83]], "other_bands'_tops_eV": ["2.74 (unfinished)", "3.06 (unfinished)", "3.45 (unfinished)", "3.49 (unfinished)", "3.70 (unfinished)"], "proposed_paths_that_gave_no_band": 1, "moved_with_spin": false, "rise_in_the_cell's_pressure_from_start_to_top_GPa": 0.9}}, {"cell": 1, "took_the_site_of_a_host_atom": "Ti", "doubts": ["Some of these results are doubtful; see the notes after them."], "solution_energy_eV": {"PBEsol": -0.87, "RPBE": 0.16}, "barrier_eV": {"r²SCAN": 1.07, "PBEsol": 1.0, "RPBE": 1.18}, "top_over_the_element_eV": {"PBEsol": 0.13, "RPBE": 1.34}, "end_over_start_eV": {"r²SCAN": -0.17, "PBEsol": -0.4, "RPBE": -0.21}, "log10_of_the_hop's_rate_per_s": {"100 °C": {"r²SCAN": -1.6, "PBEsol": -0.6, "RPBE": -3.0, "spread": 2.4}, "400 °C": {"r²SCAN": 5.1, "PBEsol": 5.7, "RPBE": 4.3, "spread": 1.4}}, "in_r²SCAN": {"start's_distance_from_the_void_Å": 2.1, "at_the_start": {"neighbours": {"N": {"count": 3, "shortest_Å": 1.88, "mean_Å": 2.06}, "O": {"count": 2, "shortest_Å": 2.03, "mean_Å": 2.12}, "Ti": {"count": 8, "shortest_Å": 2.78, "mean_Å": 2.99}}, "charge_e": 1.89, "volume_Å³": 11.8, "moment_μB": 0.0, "atoms_near": "N -1.71 0.35 -0.70; O 0.82 -1.03 -1.55; N 0.76 1.81 -0.77; N -0.65 0.68 1.99; O -0.63 -2.07 0.45; Ti -0.74 -1.43 2.26; Ti 0.26 2.50 1.18; Ti 1.49 0.76 -2.29; Ti 1.26 -2.55 0.09; Ti -2.32 1.40 0.96; Ti -1.27 2.10 -1.74; N 2.59 -1.35 0.80; O 1.88 1.57 1.91; O -1.40 3.08 0.27; Ti -0.35 -1.15 -3.19; Ti 0.88 0.64 3.24; N -0.44 0.95 -3.29"}, "host_atoms_displaced_over_1_Å_at_the_start": {"N": 2, "O": 3, "Ti": 2}, "rise_in_the_cell's_pressure_on_insertion_GPa": -0.21, "estimated_change_at_a_relaxed_volume_eV": {"solution_energy": 0.0, "barrier": -0.02}, "at_the_top": {"neighbours": {"N": {"count": 4, "shortest_Å": 2.16, "mean_Å": 2.3}, "O": {"count": 2, "shortest_Å": 2.11, "mean_Å": 2.13}, "Ti": {"count": 8, "shortest_Å": 2.64, "mean_Å": 3.02}}, "charge_e": 1.7, "volume_Å³": 12.4, "moment_μB": 0.2, "cell's_moment_μB": 1.9, "atoms_near": "O -0.05 -1.14 -1.78; O 0.99 1.30 1.40; N -0.03 1.70 -1.32; N 1.66 -1.33 0.38; N -1.49 0.48 1.52; Ti -0.59 2.45 0.76; Ti 0.25 -2.60 -0.38; N -2.40 0.11 -1.25; Ti -1.52 -1.73 1.65; Ti -0.06 0.42 2.87; Ti 0.61 0.53 -2.81; O -1.66 -2.64 -0.01; O 0.12 -1.49 2.98; Ti -3.14 1.13 0.46; N 2.47 -0.01 -2.33; Ti -2.02 1.81 -2.05; Ti 3.17 -0.99 -0.93"}, "moving_most_across_the_top": "Ti, 3.7 Å from the guest", "at_the_end": {"neighbours": {"N": {"count": 4, "shortest_Å": 2.13, "mean_Å": 2.14}, "O": {"count": 1, "shortest_Å": 2.07, "mean_Å": 2.07}, "Ti": {"count": 10, "shortest_Å": 2.66, "mean_Å": 3.11}}, "charge_e": 1.67, "volume_Å³": 13.0, "moment_μB": 0.0}, "jump_Å": 2.7, "neighbours_left_behind": 8, "other_atoms_that_moved_over_1_Å": ["Ti 1.2"], "band": [[0.0, 0.0], [0.3, 0.35], [0.7, 0.78], [1.0, 1.05], [1.0, 0.63], [1.2, 0.5], [1.5, 0.49], [2.0, 0.53], [2.4, 0.32], [2.7, -0.06], [2.7, -0.26]], "other_bands'_tops_eV": ["1.12", "2.12 (unfinished)", "2.32 (unfinished)"], "moved_with_spin": false, "rise_in_the_cell's_pressure_from_start_to_top_GPa": -0.75}, "notes_on_the_results": {"doubts": ["The motion across the top is chiefly that of other atoms, so the barrier of the hopping atom's own step may differ."]}}, {"cell": 2, "solution_energy_eV": {"r²SCAN": 1.26, "PBEsol": 0.74, "RPBE": 1.4}, "barrier_eV": {"r²SCAN": 2.21, "PBEsol": 2.4, "RPBE": 2.3}, "top_over_the_element_eV": {"r²SCAN": 3.47, "PBEsol": 3.13, "RPBE": 3.69}, "end_over_start_eV": {"r²SCAN": 1.54, "PBEsol": 1.66, "RPBE": 1.51}, "log10_of_the_hop's_rate_per_s": {"100 °C": {"r²SCAN": -17.0, "PBEsol": -19.5, "RPBE": -18.1, "spread": 2.5}, "400 °C": {"r²SCAN": -3.4, "PBEsol": -4.8, "RPBE": -4.0, "spread": 1.4}}, "host_settled_by_eV": {"r²SCAN": 0.09}, "in_r²SCAN": {"start's_distance_from_the_void_Å": 0.4, "at_the_start": {"neighbours": {"N": {"count": 2, "shortest_Å": 2.08, "mean_Å": 2.12}, "O": {"count": 4, "shortest_Å": 2.1, "mean_Å": 2.18}, "Ti": {"count": 8, "shortest_Å": 2.67, "mean_Å": 2.95}}, "charge_e": 1.59, "volume_Å³": 12.9, "moment_μB": 0.0, "atoms_near": "N -0.52 1.96 0.49; O -1.22 0.31 -1.68; O 0.83 -1.96 0.16; N -1.49 -0.82 1.33; O 0.90 0.33 2.00; O 1.22 1.23 -1.50; Ti -1.14 0.98 2.20; Ti 0.20 -1.73 2.13; Ti 1.63 2.00 0.98; Ti -2.57 -1.08 -0.62; Ti -0.50 2.35 -1.57; Ti 0.40 -0.17 -2.84; Ti 3.04 0.28 -1.30; O -3.41 0.76 -0.17; Ti 0.01 -3.26 -1.34"}, "host_atoms_displaced_over_1_Å_at_the_start": {}, "rise_in_the_cell's_pressure_on_insertion_GPa": 1.54, "estimated_change_at_a_relaxed_volume_eV": {"solution_energy": -0.03, "barrier": 0.01}, "at_the_top": {"neighbours": {"O": {"count": 4, "shortest_Å": 2.08, "mean_Å": 2.3}, "Ti": {"count": 9, "shortest_Å": 2.58, "mean_Å": 2.99}}, "charge_e": 0.84, "volume_Å³": 16.8, "moment_μB": 0.3, "cell's_moment_μB": 0.6, "moment's_size_in_each_method_μB": {"r²SCAN": 0.3, "PBEsol": 0.0, "RPBE": 0.0}, "atoms_near": "O -0.18 -1.96 0.67; O -0.02 0.87 2.04; O 0.28 1.78 -1.34; Ti 2.09 0.83 -1.27; O 2.56 -0.77 -0.15; Ti 0.64 2.46 0.86; Ti -0.98 -1.14 2.25; Ti -0.54 0.25 -2.66; O -2.13 0.88 -1.57; N -2.58 -0.25 1.42; Ti -0.83 -2.61 -1.22; Ti 1.64 -2.50 0.20; N -1.53 2.56 0.55; O 1.49 0.00 -2.86; Ti -2.00 1.49 2.09; O 1.86 -1.64 2.23; Ti -3.37 -0.48 -0.58; O 2.48 2.46 -0.13; Ti -1.44 2.86 -1.45; N -0.88 -1.61 -3.08"}, "moving_most_across_the_top": "the guest", "at_the_end": {"neighbours": {"O": {"count": 5, "shortest_Å": 2.05, "mean_Å": 2.11}, "Ti": {"count": 9, "shortest_Å": 2.63, "mean_Å": 3.06}}, "charge_e": 1.45, "volume_Å³": 14.1, "moment_μB": 0.0, "cell's_moment_μB": 0.6}, "jump_Å": 2.72, "neighbours_left_behind": 9, "other_atoms_that_moved_over_1_Å": [], "band": [[0.0, 0.0], [0.2, 0.08], [0.6, 1.05], [1.1, 2.21], [1.4, 1.94], [1.7, 2.07], [1.9, 1.92], [2.1, 1.93], [2.2, 1.93], [2.5, 1.82], [2.7, 1.53]], "other_bands'_tops_eV": ["2.21", "2.21", "2.21", "2.58 (unfinished)", "3.10 (unfinished)"], "moved_with_spin": false, "rise_in_the_cell's_pressure_from_start_to_top_GPa": -0.26}}, {"cell": 2, "solution_energy_eV": {"r²SCAN": 1.58, "PBEsol": 1.23, "RPBE": 1.63}, "barrier_eV": {"r²SCAN": 0.69, "PBEsol": 0.61, "RPBE": 0.71}, "top_over_the_element_eV": {"r²SCAN": 2.27, "PBEsol": 1.85, "RPBE": 2.33}, "end_over_start_eV": {"r²SCAN": 0.42, "PBEsol": 0.33}, "log10_of_the_hop's_rate_per_s": {"100 °C": {"r²SCAN": 3.6, "PBEsol": 4.6, "RPBE": 3.3, "spread": 1.3}, "400 °C": {"r²SCAN": 8.0, "PBEsol": 8.6, "RPBE": 7.8, "spread": 0.8}}, "in_r²SCAN": {"start's_distance_from_the_void_Å": 0.9, "at_the_start": {"neighbours": {"N": {"count": 2, "shortest_Å": 2.22, "mean_Å": 2.22}, "O": {"count": 3, "shortest_Å": 1.96, "mean_Å": 2.09}, "Ti": {"count": 9, "shortest_Å": 2.66, "mean_Å": 3.07}}, "charge_e": 1.37, "volume_Å³": 14.9, "moment_μB": 0.0, "cell's_moment_μB": 1.0, "atoms_near": "O -1.20 -1.37 -0.73; O 1.35 -1.65 -0.08; O 0.79 0.38 1.97; N -1.83 1.00 0.76; N 1.92 0.93 -0.61; Ti 1.72 -0.76 -1.88; Ti -2.71 -0.14 -0.62; Ti -0.74 1.55 2.25; Ti -1.28 2.53 -0.51; Ti 2.59 0.98 1.24; Ti -0.86 -1.61 -2.63; Ti 0.69 -1.41 2.90; Ti 1.45 1.98 -2.29; N -1.23 -1.53 2.84; O -0.28 3.16 1.51; O 0.36 3.35 -1.27"}, "host_atoms_displaced_over_1_Å_at_the_start": {"O": 1}, "rise_in_the_cell's_pressure_on_insertion_GPa": 2.45, "estimated_change_at_a_relaxed_volume_eV": {"solution_energy": -0.13, "barrier": 0.07}, "at_the_top": {"neighbours": {"N": {"count": 2, "shortest_Å": 2.07, "mean_Å": 2.12}, "O": {"count": 4, "shortest_Å": 2.12, "mean_Å": 2.29}, "Ti": {"count": 9, "shortest_Å": 2.44, "mean_Å": 3.13}}, "charge_e": 1.66, "volume_Å³": 12.7, "moment_μB": 0.0, "cell's_moment_μB": 0.8, "atoms_near": "N 1.84 -0.47 -0.82; O -0.50 1.55 1.36; O 0.05 1.67 -1.36; O 0.48 -1.10 1.80; N -2.07 -0.40 0.51; Ti -1.92 1.14 -0.99; Ti 2.38 -0.69 1.15; O -1.02 -2.09 -1.44; Ti -1.37 -0.92 2.30; Ti 1.20 0.45 -2.62; Ti 1.13 -2.25 -1.83; O 2.18 1.15 1.92; Ti -2.81 -1.66 -0.72; O 0.94 -3.21 -0.07; Ti 0.83 2.56 2.30; Ti 1.11 3.30 -0.90"}, "moving_most_across_the_top": "the guest", "at_the_end": {"neighbours": {"N": {"count": 2, "shortest_Å": 2.1, "mean_Å": 2.1}, "O": {"count": 4, "shortest_Å": 2.09, "mean_Å": 2.23}, "Ti": {"count": 8, "shortest_Å": 2.56, "mean_Å": 3.04}}, "charge_e": 1.74, "volume_Å³": 12.4, "moment_μB": 0.0, "cell's_moment_μB": 0.1}, "jump_Å": 2.23, "neighbours_left_behind": 6, "other_atoms_that_moved_over_1_Å": ["O 1.2"], "band": [[0.0, 0.0], [0.1, 0.03], [0.2, 0.01], [0.6, 0.05], [1.0, 0.23], [1.6, 0.69], [2.2, 0.44]], "band's_warnings": ["neb_end_point"], "other_bands'_tops_eV": ["0.69", "0.74", "1.25 (unfinished)", "1.27 (unfinished)", "1.40 (unfinished)"], "moved_with_spin": false, "rise_in_the_cell's_pressure_from_start_to_top_GPa": -0.82}}, {"cell": 3, "solution_energy_eV": {"r²SCAN": 0.74, "PBEsol": 0.22, "RPBE": 1.12}, "barrier_eV": {"r²SCAN": 0.56, "PBEsol": 0.28, "RPBE": 0.54}, "top_over_the_element_eV": {"r²SCAN": 1.3, "PBEsol": 0.5, "RPBE": 1.67}, "end_over_start_eV": {"r²SCAN": 0.11, "PBEsol": 0.11, "RPBE": -0.05}, "log10_of_the_hop's_rate_per_s": {"100 °C": {"r²SCAN": 5.3, "PBEsol": 9.1, "RPBE": 5.5, "spread": 3.8}, "400 °C": {"r²SCAN": 8.9, "PBEsol": 11.0, "RPBE": 9.1, "spread": 2.1}}, "in_r²SCAN": {"start's_distance_from_the_void_Å": 0.8, "at_the_start": {"neighbours": {"N": {"count": 1, "shortest_Å": 2.08, "mean_Å": 2.08}, "O": {"count": 5, "shortest_Å": 1.96, "mean_Å": 2.18}, "Ti": {"count": 10, "shortest_Å": 2.82, "mean_Å": 3.1}}, "charge_e": 1.67, "volume_Å³": 13.0, "moment_μB": 0.0, "cell's_moment_μB": 1.0, "atoms_near": "O -1.94 -0.20 -0.15; O 0.83 -0.63 -1.73; N -0.30 1.96 -0.62; O 0.51 0.92 1.89; O 2.11 0.84 -0.17; O -0.59 -2.41 -0.21; Ti 1.28 1.67 -1.88; Ti -1.95 -1.75 1.13; Ti 0.89 -2.55 1.12; Ti 2.41 -0.10 1.65; Ti -2.27 1.20 -1.50; Ti 2.78 -0.81 -1.09; Ti 1.74 2.54 0.96; Ti -0.02 -0.33 3.29; Ti 0.63 -2.80 -1.80; Ti -1.20 3.17 0.66; N 2.18 -2.76 -0.39; N 1.55 -1.57 2.79"}, "host_atoms_displaced_over_1_Å_at_the_start": {"N": 1, "Ti": 2}, "rise_in_the_cell's_pressure_on_insertion_GPa": -0.03, "estimated_change_at_a_relaxed_volume_eV": {"solution_energy": 0.0, "barrier": -0.02}, "at_the_top": {"neighbours": {"N": {"count": 3, "shortest_Å": 2.09, "mean_Å": 2.2}, "O": {"count": 3, "shortest_Å": 2.12, "mean_Å": 2.25}, "Ti": {"count": 10, "shortest_Å": 2.71, "mean_Å": 3.15}}, "charge_e": 1.78, "volume_Å³": 13.0, "moment_μB": 0.0, "cell's_moment_μB": 0.7, "atoms_near": "N -1.48 0.68 1.31; O -1.18 -1.51 -0.91; N -0.13 0.69 -2.01; O 1.43 -0.40 1.62; N 0.95 2.07 0.67; O 2.09 -0.94 -0.82; Ti 0.21 1.18 2.43; Ti 2.58 0.90 0.17; Ti 0.65 2.48 -1.42; Ti -1.65 -0.44 -2.41; Ti 1.77 -0.05 -2.62; Ti -3.16 0.37 0.32; O -2.76 0.99 -1.49; Ti 0.68 -1.83 2.73; Ti -1.46 -3.08 0.32; Ti -2.12 -1.02 2.55; Ti 3.03 -1.78 0.77"}, "moving_most_across_the_top": "N, 3.8 Å from the guest", "at_the_end": {"neighbours": {"N": {"count": 3, "shortest_Å": 2.06, "mean_Å": 2.18}, "O": {"count": 3, "shortest_Å": 2.04, "mean_Å": 2.16}, "Ti": {"count": 10, "shortest_Å": 2.73, "mean_Å": 3.18}}, "charge_e": 1.86, "volume_Å³": 12.0, "moment_μB": 0.0, "cell's_moment_μB": 2.0}, "jump_Å": 2.33, "neighbours_left_behind": 7, "other_atoms_that_moved_over_1_Å": ["Ti 2.2"], "band": [[0.0, 0.0], [0.5, 0.17], [1.0, 0.36], [1.2, 0.24], [1.3, 0.3], [1.6, 0.34], [1.6, 0.29], [1.8, 0.4], [1.9], [2.1, 0.3], [2.3, 0.1]], "other_bands'_tops_eV": ["0.47", "1.79 (unfinished)", "2.00 (unfinished)", "2.32 (unfinished)"], "moved_with_spin": false, "rise_in_the_cell's_pressure_from_start_to_top_GPa": -0.81}}, {"cell": 3, "doubts": ["Some of these results are doubtful; see the notes after them."], "solution_energy_eV": {"PBEsol": -1.57, "RPBE": -0.39}, "barrier_eV": {"r²SCAN": 1.82, "PBEsol": 2.17, "RPBE": 1.57}, "top_over_the_element_eV": {"PBEsol": 0.59, "RPBE": 1.18}, "end_over_start_eV": {"r²SCAN": 1.73, "PBEsol": 2.07, "RPBE": 1.46}, "log10_of_the_hop's_rate_per_s": {"100 °C": {"r²SCAN": -11.7, "PBEsol": -16.4, "RPBE": -8.3, "spread": 8.1}, "400 °C": {"r²SCAN": -0.5, "PBEsol": -3.1, "RPBE": 1.4, "spread": 4.5}}, "host_settled_by_eV": {"r²SCAN": 0.89}, "in_r²SCAN": {"start's_distance_from_the_void_Å": 0.8, "at_the_start": {"neighbours": {"N": {"count": 4, "shortest_Å": 2.05, "mean_Å": 2.17}, "O": {"count": 2, "shortest_Å": 2.1, "mean_Å": 2.41}, "Ti": {"count": 9, "shortest_Å": 2.79, "mean_Å": 3.04}}, "charge_e": 1.73, "volume_Å³": 13.0, "moment_μB": 0.0, "atoms_near": "N -1.70 -0.55 1.00; O 1.39 1.57 0.11; N 1.45 -1.53 0.08; N 0.93 0.07 1.99; N 0.68 0.06 -2.24; O -1.78 2.05 -0.09; Ti 2.70 0.12 0.69; Ti -2.65 -1.03 -0.74; Ti 1.78 1.57 -1.75; Ti -0.93 0.33 2.78; Ti 0.74 2.27 1.83; Ti 0.73 -1.99 2.17; Ti -0.86 -1.02 -2.79; Ti 2.25 -1.30 -1.93; N -2.24 0.43 -2.38; Ti 0.47 -3.24 -0.58; O -1.59 -2.48 -1.72; O 0.46 3.08 -1.64"}, "host_atoms_displaced_over_1_Å_at_the_start": {"N": 6, "O": 8, "Ti": 6}, "rise_in_the_cell's_pressure_on_insertion_GPa": -0.55, "estimated_change_at_a_relaxed_volume_eV": {"solution_energy": 0.01, "barrier": -0.12}, "at_the_top": {"neighbours": {"N": {"count": 2, "shortest_Å": 2.0, "mean_Å": 2.06}, "O": {"count": 3, "shortest_Å": 2.07, "mean_Å": 2.27}, "Ti": {"count": 8, "shortest_Å": 2.68, "mean_Å": 3.01}}, "charge_e": 1.4, "volume_Å³": 14.8, "moment_μB": 0.0, "atoms_near": "N -1.48 -1.32 -0.21; O -0.97 0.63 1.72; O 1.31 1.65 0.21; N 1.55 -1.37 -0.52; O 1.10 0.48 -2.35; Ti -0.85 0.87 -2.39; Ti 2.72 0.10 0.11; Ti -2.71 0.43 0.46; Ti 0.07 -2.64 -0.92; Ti -0.30 2.49 1.49; O 2.24 0.11 1.94; Ti -1.70 -2.50 1.43; Ti 1.99 2.12 -1.67; O 0.18 2.86 -1.86; Ti 1.91 -1.32 -2.63"}, "moving_most_across_the_top": "the guest", "at_the_end": {"neighbours": {"N": {"count": 2, "shortest_Å": 2.03, "mean_Å": 2.07}, "O": {"count": 3, "shortest_Å": 2.15, "mean_Å": 2.21}, "Ti": {"count": 9, "shortest_Å": 2.54, "mean_Å": 3.05}}, "charge_e": 1.36, "volume_Å³": 14.6, "moment_μB": 0.0, "cell's_moment_μB": 0.9}, "jump_Å": 2.73, "neighbours_left_behind": 10, "other_atoms_that_moved_over_1_Å": [], "band": [[0.0, 0.0], [0.0, 0.01], [0.4, 0.4], [1.0, 0.25], [1.1, 0.22], [1.6, 0.89], [2.1, 1.42], [2.5, 1.77], [2.7, 1.71], [2.8, 1.73], [2.7, 1.67]], "other_bands'_tops_eV": ["1.79", "2.05", "2.14 (unfinished)", "2.21 (unfinished)"], "moved_with_spin": false, "rise_in_the_cell's_pressure_from_start_to_top_GPa": 2.22}, "notes_on_the_results": {"doubts": ["The host settled by 0.9 eV around this guest, so its cell is no longer quite the one that other guests met."]}}], "run_times": ["a search for paths on the learned potential PET-MAD-S 1.6 (121 atoms): 7,153 s on 16 vCPUs (Intel Xeon).", "r²SCAN relaxations and elastic bands in our DFT code, for a guest in a void, 20 runs (121 atoms): 36 to 105 s each on one H100.", "searches for saddles and their ends with a learned potential, and not DFT, 8 runs (121 atoms): 58 to 171 s each on one shared H100.", "a search for paths on the learned potential PET-MAD-S 1.6, 4 runs (121 atoms): 1,914 to 3,002 s each on 4 vCPUs (AMD EPYC, Intel Xeon).", "searches for lower electronic states, and single points in r²SCAN, PBEsol and RPBE, in our DFT code, 9 runs (120 to 121 atoms): 40 to 241 s each on one H100.", "r²SCAN relaxation of an element's crystal in our DFT code (1 atoms): 16 s on 8 vCPUs (AMD EPYC).", "PBEsol relaxation of an element's crystal in our DFT code (1 atoms): 41 s on 8 vCPUs (Intel Xeon).", "RPBE relaxation of an element's crystal in our DFT code (1 atoms): 32 s on 8 vCPUs (Intel Xeon).", "searches for lower electronic states, and single points in r²SCAN, PBEsol and RPBE, in our DFT code, 3 runs (120 atoms): 40 to 101 s each on one H200."]}